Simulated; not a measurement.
{"formula": "BaCu4S3", "space_group": "Cmcm", "property": "effective masses", "method": {"name": "r²SCAN without spin–orbit coupling or phonons, as the bare bands' conductivity masses, averaged over each edge's carriers at 300 K", "program": "The DFT code and BoltzTraP2 26.3.1"}, "notes": ["A carrier's mass is the harmonic mean over directions.", "The distance to the next band is the least at one k-point, among the states within 0.1 eV of the edge.", "Coordinates of k are in the reciprocal axes of the conventional cell.", "The remaining notes are on the crystal's structure and ground state.", "r²SCAN puts Cu's and Ag's filled d levels too high, so such a compound's gap is typically 0.6 to 1.1 eV too narrow, and can close."], "caution": "Some of these results are doubtful; see the notes after them.", "structure": {"cell": {"a": 3.93, "b": 14.471, "c": 10.102}, "sites": [["Ba", "4c", 0, 0.2544, 0.25], ["Cu", "8f", 0, 0.092, 0.522], ["Cu", "8f", 0, 0.5026, 0.1267], ["S", "4c", 0, 0.9423, 0.25], ["S", "8f", 0, 0.3504, 0.5512]], "relaxed_in": "r²SCAN", "starting_structure": "a measured one from the Crystallography Open Database"}, "values": {"electron_mass_mₑ": 0.33, "electron_masses_by_direction_mₑ": {"along c": 0.2, "along a": 0.44, "along b": 0.52}, "electron_density_of_states_mass_mₑ": 0.34, "effective_density_of_conduction_states_at_300_K_per_cm3": 5e+18, "conduction_bottom_at": "zone-boundary point k = (0, 1, 0)", "distance_to_the_next_conduction_band_eV": 1.19, "hole_mass_mₑ": 0.5, "hole_masses_by_direction_mₑ": {"along a": 0.21, "along c": 1.5, "along b": 1.9}, "hole_density_of_states_mass_mₑ": 0.79, "effective_density_of_valence_states_at_300_K_per_cm3": 1.8e+19, "valence_top_at": "Γ", "distance_to_the_next_valence_band_eV": 0.34}, "ground_state": {"method": "r²SCAN", "program": "dft", "energy_above_hull_meV_per_atom": 9, "magnetic_order": "none"}, "notes_on_the_results": {"notes": ["The gap of these bands, 0.19 eV, is well under HSE06's with spin–orbit coupling, 0.88, so a light band's mass is probably too light."], "on_the_method": {"known_error": "These bands' gap is far from HSE06's, which our tests don't cover, and a light band's mass can then be off by a factor of two or more."}}, "run_times": {"this_property": ["r²SCAN single point with band energies, 6 runs (16 atoms, 96 k-points): from 14 s (bands at 48 k-points) to 53 s (bands at 320 k-points) on 16 vCPUs, summing to 3.1 min.", "BoltzTraP2, band interpolation and Boltzmann transport (16 atoms, 4 bands, 627 irreducible k-points): 16 s on 4 vCPUs (Intel Xeon).", "Together these used 51 vCPU-minutes."]}}